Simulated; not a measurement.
{"formula": "BiInS2", "space_group": "P2", "property": "plasma frequency and Fermi velocity", "method": {"name": "r²SCAN+rVV10", "program": "The DFT code and BoltzTraP2 26.3.1", "known_error": "In our tests on 28 metals, its plasma frequencies missed the measured ones by 13% in the median and were mostly too high, most of all in the magnets Fe and FeSn, at 1.7 and 2.6 times the measured."}, "notes": ["BoltzTraP2 interpolated the bands from 2106 irreducible k-points. The sums over the Fermi surface are at 300 K, without spin–orbit coupling. The plasma frequency is Drude's, unscreened. All electrons are taken to have one mean free path λ, which isn't calculated. Correlations that make electrons heavier are left out."], "values": {"plasma_frequency_eV": 3.36, "rms_fermi_velocity_1e5_m_per_s": 9.16, "resistivity_times_mean_free_path_1e-16_ohm_m2": 41.3, "lowest_plasma_frequency_eV": 0.67, "highest_plasma_frequency_eV": 5.28, "resistivity_times_mean_free_path_along_best_axis_1e-16_ohm_m2": 17.8, "resistivity_times_mean_free_path_along_worst_axis_1e-16_ohm_m2": 909}, "structure": {"cell": {"a": 6.675, "b": 3.641, "c": 8.308, "beta": 97.6}, "sites": [["Bi", "2e", 0.2347, 0, 0.4992], ["In", "1a", 0, 0.3099, 0], ["In", "1c", 0.5, 0.8221, 0], ["S", "2e", 0.1978, 0.819, 0.1793], ["S", "2e", 0.299, 0.3124, 0.8247]], "relaxed_in": "r²SCAN+rVV10", "starting_structure": "a calculated one from the Alexandria database"}, "ground_state": {"method": "r²SCAN+rVV10", "program": "dft", "energy_above_hull_meV_per_atom": 49, "magnetic_order": "none"}, "notes_on_the_results": {"notes": ["The plasma frequency is 5.28 eV along b, 2.36 along a and 0.67 normal to the ab plane, with a root mean square of 3.36. On their own k-mesh, these sums have 0.13 states per eV and atom at the Fermi level.", "The resistivity times λ is 17.8 × 10⁻¹⁶ Ω m² along b, 65.9 along a and 909 normal to the ab plane, with a harmonic mean of 41.3.", "The remaining notes are on the crystal's structure and ground state.", "Another structure of this formula, one from Alexandria in space group P2_1/m, lies 19 meV per atom below the crystal.", "Spin–orbit coupling takes the ground state's density of states at the Fermi level from 0.13 to 0.23 per eV per atom."]}, "run_times": {"this_property": ["r²SCAN+rVV10 single point with band energies, 7 runs (8 atoms, 240 k-points): from 12 s (bands at 110 k-points) to 46 s (bands at 2,106 k-points) on 16 vCPUs (AMD EPYC), summing to 2.4 min.", "BoltzTraP2, band interpolation and Boltzmann transport, 4 runs (8 atoms, 3 bands): from 6 s (110 irreducible k-points) to 31 s (2,106 irreducible k-points) on 4 vCPUs (AMD EPYC), summing to 52 s.", "Together these used 42 vCPU-minutes."]}}